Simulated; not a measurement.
{"formula": "Ir2Cu", "space_group": "P-3m1", "property": "optical response and colour of a metal", "method": {"name": "r²SCAN", "program": "dft", "known_error": "In our tests on 21 metals, its reflectance near 633 nm missed the measured one by 4 percentage points in the median, but by 19 to 28 in copper, TiN and AuAl₂, and in an earlier test by 38 in VN."}, "notes": ["The spectrum is that of independent particles, without local fields or spin–orbit coupling. The free electrons' damping isn't calculated, but taken as 0.1 eV. The transitions between bands are smeared by 0.1 eV, and their lifetimes, which would smooth peaks and dips, are left out.", "A reflectance is a flat surface's at normal incidence, and the colour is that of its mirror reflection in daylight. They and ε are means over polarisations. The film is free-standing and has that mean ε, and the sunlight is AM1.5G. The sphere is far smaller than the wavelength, and a value for a range is a mean over photon energy.", "r²SCAN puts the filled d bands of Cu too high, so any transitions from them begin too low, in a true metal by some tenths of an eV.", "The lowest plasmon is taken as the first energy at which ε₁ rises through zero with an ε₂ under 2, or under 5 if that zero is sharp."], "structure": {"cell": {"a": 2.693, "c": 6.442}, "sites": [["Ir", "2d", "1/3", "2/3", 0.3303], ["Cu", "1a", 0, 0, 0]], "relaxed_in": "r²SCAN", "starting_structure": "a calculated one from the Alexandria database"}, "values": {"unscreened_plasma_energy_of_free_electrons_eV": 7.5, "least_unscreened_plasma_energy_over_polarisations_eV": 7.12, "polarisation_of_plasmon_and_onset": "none, as they are those of the mean ε", "lowest_plasmon_eV": null, "interband_onset_eV": null, "reflectance_percent": {"450 nm": 68, "550 nm": 69, "633 nm": 73, "650 nm": 74}, "permittivity_at_633_nm": {"ε1": -19, "ε2": 25}, "interband_ε2": {"0.5 eV": 81, "0.75 eV": 75, "1 eV": 77, "1.25 eV": 59, "1.5 eV": 44, "2 eV": 24, "3 eV": 16, "5 eV": 6.8}, "plasmonic_quality_−ε1/ε2_at_633_nm": 0.74, "colour_CIELAB": {"L*": 87, "a*": 2, "b*": 2, "C*": 2}, "sunlight_absorbed_by_an_opaque_piece_percent": 24, "daylight_through_a_10_nm_film_percent": 15, "width_of_hyperbolic_range_eV": 0.0, "absorption_of_a_small_sphere_in_water_um2_per_um3": {"400 to 700 nm": 10, "700 to 1350 nm": 2.0}, "mean_interband_ε2_from_800_to_2500_nm": 68}, "ground_state": {"method": "r²SCAN", "program": "dft", "energy_above_hull_meV_per_atom": 63, "magnetic_order": "none"}, "notes_on_the_results": {"notes": ["The free electrons' plasma energy is 7.50 eV (7.7 across c and 7.1 along c). The mean ε₁ first rises through zero at 8.00 eV, but with an ε₂ of 4.2 that is too damped to count as a plasmon. With such a loss a zero counts only if its width is under a fifth of its energy, and this one's width is 6.00 eV. The mean ε has no plasmon up to 24 eV.", "The mean ε₂ of the transitions between bands is already over 1 at 0.3 eV, the lowest energy that is looked at, so no onset is given.", "At 633 nm, depending on the polarisation, it reflects 75% across c and 69% along c, a contrast of 5 points by the unrounded values.", "The absorption of a small sphere of it in water has no strong, clear peak between 0.5 and 5 eV, but rises to 81 μm² per μm³ by 5 eV. The sphere's plasmon needs ε₁ near −3.5 and a small ε₂.", "From 6.43 eV to 7.10 eV, ε₁ is negative for one polarisation and positive for another, and that is the widest of several such stretches. But to count as hyperbolic it has to be larger in size than ε₂ in both, and no such range is 0.05 eV wide. Within that stretch it comes nearest at 6.60 eV, where ε is −1.7 + 4.0i across c and 0.48 + 4.5i along c."]}, "run_times": {"this_property": ["r²SCAN single point with independent-particle optics (3 atoms, 1,792 k-points, 52 bands, k·p interpolation between the k-points): 39 s on 4 vCPUs (Intel Xeon)."]}}